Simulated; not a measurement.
{"formula": "Cd2TeS", "space_group": "I-42d", "property": "surface energy and band edges", "of": {"face": "(1 1 0)", "termination": "Cd, with TeS at 0.16 Å beneath it as cut"}, "method": {"name": "r²SCAN+rVV10 on a slab, with HSE06 for the band edges that are marked so", "program": "dft", "known_error": "In our tests on ten faces, ionisation energies were on average 0.4 eV off in HSE06 and 0.8 in r²SCAN, and up to 1.1 and 1.7 too low (MgO), and seven faces' affinities 0.3 and 0.4 eV off on average, and up to 0.9 and 1.2; the surface energy is untested."}, "notes": ["The cut breaks 3.7 Cd–S (2.55 Å) and 3.7 Cd–Te (2.81 Å) bonds per nm², for the two new faces together.", "The slab is bare and stoichiometric. A learned potential (PET-OMat) chose its cut and starting positions, from which r²SCAN+rVV10 relaxed it, with its middle held. A reconstruction may have been missed.", "The remaining notes are on the crystal's structure and ground state.", "Without spin–orbit coupling, a narrow gap in r²SCAN+rVV10 of a compound of Sb, Te, Hg or Tl can be too wide as well as too narrow.", "With spin–orbit coupling a gap in r²SCAN+rVV10 is usually too narrow, so it needn't be nearer the real one than the gap without."], "caution": "The crystal's structure or ground state is in some doubt; see the notes after the results.", "structure": {"cell": {"a": 6.185, "c": 12.311}, "sites": [["Cd", "8d", 0.2867, 0.25, 0.125], ["Te", "4a", 0, 0, 0], ["S", "4b", 0, 0, 0.5]], "relaxed_in": "r²SCAN+rVV10", "starting_structure": "a calculated one from the Alexandria database", "slab": {"atoms": 40, "thickness_A": 21.9, "surface_cell": {"a": 7.55, "b": 7.55, "gamma": 109.2}}}, "values": {"surface_energy_J_per_m2": 0.45, "ionisation_energy_eV": 5.78, "electron_affinity_eV": 4.6, "ionisation_energy_hse06_eV": 6.03, "electron_affinity_hse06_eV": 4.39, "gap_at_face_eV": 1.18, "tensile_surface_stress_averaged_over_directions_N_per_m": 0.2, "outer_atoms_move_out_from_slab_middle_A": {"Cd": -0.61}}, "ground_state": {"method": "r²SCAN+rVV10", "program": "dft", "energy_above_hull_meV_per_atom": 19, "magnetic_order": "none"}, "notes_on_the_results": {"notes": ["The values leave out spin–orbit coupling, which takes the crystal's gap from 1.18 to 1.06 eV, and can move both band edges.", "The remaining notes are on the crystal's structure and ground state.", "Learned potentials relaxed some other structures of this formula and put them higher, and DFT didn't calculate them, so one may still be lower."]}, "run_times": {"this_property": ["The learned potential PET-OMat, first guess at the structure, which DFT may not use (8 atoms): 13 s on 4 vCPUs (AMD EPYC).", "The learned potential PET-OMat, screening and relaxations of candidate slabs, 3 runs (at most 128 atoms): from 36 s (1 face) to 3.0 min (13 faces) on 16 vCPUs, summing to 4.3 min.", "r²SCAN+rVV10 relaxation in a fixed cell, 6 runs (cell with vacuum): from 27 s (40 atoms, 3 k-points, 4 steps) to 67 s (40 atoms, 9 k-points, 6 steps) on 16 vCPUs (AMD EPYC), summing to 4.5 min.", "r²SCAN+rVV10 single point, 7 runs: from 10 s (8 atoms, 54 k-points) to 52 s (24 atoms, 9 k-points, cell with vacuum) on 4 vCPUs (AMD EPYC), summing to 3.2 min.", "r²SCAN+rVV10 single point, 5 runs (cell with vacuum): from 19 s (24 atoms, 16 k-points) to 92 s (64 atoms, 8 k-points) on 16 vCPUs (AMD EPYC), summing to 3.5 min.", "r²SCAN+rVV10 single point with band energies, 3 runs (cell with vacuum): from 43 s (32 atoms, 16 k-points, bands at 16 k-points) to 3.2 min (64 atoms, 8 k-points, bands at 14 k-points) on 16 vCPUs (AMD EPYC), summing to 5.2 min.", "r²SCAN+rVV10 single point with band energies, 2 runs (8 atoms, bands at 1 k-point): 10 s (75 k-points) and 10 s (32 k-points) on 4 vCPUs (AMD EPYC).", "HSE06 single point (8 atoms, 75 k-points): 16 s on 16 vCPUs (AMD EPYC).", "HSE06 single point, 3 runs (cell with vacuum): from 8.4 min (24 atoms, 4 k-points) to 78 min (40 atoms, 2 k-points) on 16 vCPUs (AMD EPYC), summing to 97 min.", "Together these used 31 vCPU-hours.", "These runs were for 3 cuts of its faces together."]}}